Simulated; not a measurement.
{"formula": "C18H20MnN4O6S2", "space_group": "P-1", "property": "magnetocrystalline anisotropy and orbital moments", "method": {"name": "r²SCAN with spin–orbit coupling, in the projected form, by second variation", "program": "dft", "known_error": "On insulators with first-row d³ or high-spin d⁵ ions in our tests, it missed the measured anisotropy by up to 0.35 meV per magnetic atom. On eight of those in the DFT code, second variation missed by up to 0.13 meV, which was half of that crystal's measured value, and gave the wrong sign for one with a tiny anisotropy. r²SCAN has no unique form for spins that can tilt. On 60 random magnets with small cells, in the DFT code but with older PAW data and coarser k-meshes, the spin–orbit part in its multicollinear form, which we trust less, differed from the projected form's by a median of 21%, and had the other sign for 6. In the projected form, second variation came within 10% of self-consistent runs for 56 of the 58 of those that had both."}, "notes": ["These values belong to the calculated collinear order, which may well not be the real one, and another order would have others.", "The anisotropy is for 0 K, and includes the dipolar energy.", "The remaining notes are on the crystal's structure and ground state.", "Without a U, the gap in r²SCAN+rVV10 of a compound with moments on an open d shell can be several times too narrow.", "r²SCAN+rVV10 can choose the wrong magnetic order, or give one to a crystal that really has none."], "caution": "Some of these results are doubtful; see the notes after them.", "values": {"anisotropy_constant_MJ_per_m3": 0.007, "anisotropy_energy_meV_per_magnetic_atom": 0.022, "easy_axis": "[1 −0.35 −0.23]", "hard_axis": "[1 0.30 0.90]", "direction_is_clear_of_the_known_error": false, "spin_magnetisation_T": 0.12}, "structure": {"cell": {"a": 5.318, "b": 10.135, "c": 10.454, "alpha": 106.54, "beta": 101.18, "gamma": 103.14}, "sites": [["N", "2i", 0.0267, 0.2981, 0.7087], ["N", "2i", 0.3002, 0.0496, 0.1994], ["H", "2i", 0.0927, 0.8916, 0.5602], ["H", "2i", 0.1281, 0.6406, 0.7267], ["H", "2i", 0.1608, 0.1286, 0.737], ["H", "2i", 0.2068, 0.8163, 0.1988], ["H", "2i", 0.2574, 0.9807, 0.4626], ["H", "2i", 0.2497, 0.4194, 0.6172], ["H", "2i", 0.3184, 0.219, 0.6372], ["H", "2i", 0.3645, 0.6053, 0.0893], ["H", "2i", 0.4056, 0.1763, 0.9705], ["H", "2i", 0.4655, 0.0305, 0.8895], ["Mn", "1a", 0, 0, 0], ["C", "2i", 0.0441, 0.541, 0.7429], ["C", "2i", 0.0614, 0.9388, 0.4785], ["C", "2i", 0.1268, 0.4661, 0.1726], ["C", "2i", 0.1269, 0.1749, 0.6551], ["C", "2i", 0.1157, 0.4208, 0.6831], ["C", "2i", 0.1467, 0.7132, 0.2136], ["C", "2i", 0.1813, 0.3314, 0.0928], ["C", "2i", 0.2299, 0.5968, 0.1544], ["C", "2i", 0.3846, 0.1576, 0.2972], ["O", "2i", -0.0039, 0.2158, 0.0659], ["O", "2i", 0.3261, 0.0724, 0.9145], ["O", "2i", 0.3928, 0.3448, 0.056], ["S", "2i", 0.5006, 0.6938, 0.5713]], "relaxed_in": "r²SCAN+rVV10", "starting_structure": "a measured one from the Crystallography Open Database"}, "ground_state": {"method": "r²SCAN+rVV10", "program": "dft", "energy_above_hull_meV_per_atom": 191, "magnetic_order": "ferromagnetic", "kind_of_order_is_decided_in_this_method": false}, "notes_on_the_results": {"notes": ["Spin–orbit coupling is added to the collinear state by second variation. In r²SCAN the spin moments within atomic spheres are Mn 4.13 μB. Without spin–orbit coupling, and on a rough k-mesh, the gap is about 0.9 eV.", "The easiest direction comes out as [1 −0.35 −0.23]. Spins along [1 0.90 −0.09] cost 0.0222 meV per magnetic atom more, and along [1 0.30 0.90], the hardest, 0.0611. The barrier between the first two is K = 0.0070 MJ/m³. K is less than semilocal functionals usually miss by in an insulator, so which direction is easier isn't settled.", "In meV per magnetic atom, the energy along [1 0.90 −0.09] less that along [1 −0.35 −0.23] is made of +0.0097 from spin–orbit coupling in second variation and +0.0124 from the dipolar fields between the atoms (without a sample's shape). Half the change in each element's spin–orbit energy is N −0.0001, H +0.0000, Mn +0.0049, C −0.0003, O +0.0037, S +0.0013. That splits what two elements cause together equally between them, and would add up to the first part if second order were exact.", "Orbital moments projected on orthogonalised (Löwdin) atomic orbitals are all under 0.002 μB.", "The anisotropy field 2|K|/M would be 0.153 T and the hardness 0.82, but no field, magnetic hardness or energy product is given as a value, since K's sign isn't settled.", "The dipolar part is summed over the spin density of the run without spin–orbit coupling. It leaves out each atom's field on itself, taking an atom to be all the points that lie nearest to it. With touching spheres as the atoms, it would be +0.0162 meV per magnetic atom, in place of +0.0124.", "In its projected form, r²SCAN sees the spin density only along the direction that is being tested, so a tilt of the spins away from that direction has no exchange field.", "The finest k-mesh has 320 points, with a smearing of 0.05 eV. The directions are compared by their free energies at that smearing. The PAW data and the cutoff, of 594 eV, are the defaults of the DFT code.", "The remaining notes are on the crystal's structure and ground state.", "Its volume ends 7% smaller than in the measured structure from which it began. The calculation leaves out thermal and zero-point expansion.", "The magnetic order is undecided, since the lowest states are too close to rank with confidence.", "The gap depends on the order: in r²SCAN+rVV10 and on the same k-points, another state, with opposed spins and no net moment, has a gap that is 0.06 eV wider."]}, "run_times": {"this_property": ["r²SCAN single point (51 atoms, 40 k-points, spin-polarised): 35 s on 8 vCPUs (Intel Xeon).", "NumPy and SciPy, dipolar sum over the spin density: 49 s on 8 vCPUs (Intel Xeon).", "r²SCAN single point with force-theorem magnetic anisotropy, continued from the converged state, 2 runs (51 atoms, 40 k-points, spin-polarised): 98 s and 6.1 min (320-point k-mesh for the non-self-consistent bands) on 8 vCPUs (Intel Xeon).", "Together these used 73 vCPU-minutes."]}}